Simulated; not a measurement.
{"formula": "Sc2Si2O7", "space_group": "C2/m", "property": "electric field gradients and quadrupole couplings", "method": {"name": "r²SCAN", "program": "dft", "known_error": "In our tests on 74 crystals, 83 quadrupole couplings of various elements lay typically 10% from the measured ones, and within 25% four times in five, though small ones can be far off."}, "notes": ["The gradients are for atoms at rest. Vzz is the tensor's principal value of largest size. A coupling is the size of eQVzz/h, for the isotope's tabulated quadrupole moment Q (Stone, IAEA, INDC(NDS)-0833, 2021). A site's number counts its element's sites in the structure's order.", "The remaining notes are on the crystal's structure and ground state.", "The gap in r²SCAN is typically 20 to 30% too narrow, by our tests."], "caution": "Some of these results are doubtful; see the notes after them.", "values": {"sites": {"Sc": {"Vzz_1e21_V_per_m2": 3.87, "asymmetry": 0.5, "Vzz_axis": "at 81° to its shortest bond (to O)", "isotope": "45Sc", "quadrupole_coupling_size_MHz": 20.6, "highest_NQR_line_MHz": 4.3}, "Si": {"Vzz_1e21_V_per_m2": 1.96, "asymmetry": 0.35}, "O1": {"Vzz_1e21_V_per_m2": 9.09, "asymmetry": 0.14, "isotope": "17O", "quadrupole_coupling_size_MHz": 5.63, "highest_NQR_line_MHz": 1.68}, "O2": {"Vzz_1e21_V_per_m2": 5.53, "asymmetry": 0.9, "isotope": "17O", "quadrupole_coupling_size_MHz": 3.42, "highest_NQR_line_MHz": 0.919}, "O3": {"Vzz_1e21_V_per_m2": 4.58, "asymmetry": 0.4, "isotope": "17O", "quadrupole_coupling_size_MHz": 2.83, "highest_NQR_line_MHz": 0.825}}}, "structure": {"cell": {"a": 6.514, "b": 8.499, "c": 4.688, "beta": 102.8}, "sites": [["Sc", "4g", 0, 0.3097, 0], ["Si", "4i", 0.224, 0, 0.408], ["O", "2c", 0, 0, 0.5], ["O", "4i", 0.3939, 0, 0.7205], ["O", "8j", 0.236, 0.1576, 0.2132]], "relaxed_in": "r²SCAN", "starting_structure": "a measured one from the Crystallography Open Database"}, "ground_state": {"method": "r²SCAN", "program": "dft", "energy_above_hull_meV_per_atom": 0, "magnetic_order": "none"}, "notes_on_the_results": {"notes": ["Where the asymmetry is near 1, Vzz's sign and axis say little."]}, "run_times": {"this_property": ["r²SCAN single point with electric field gradients (11 atoms, 324 k-points): 23 s on 4 vCPUs (Intel Xeon)."]}}